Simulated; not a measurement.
{"formula": "Rb2AsO3F", "space_group": "Pnma", "property": "spin–orbit splittings at the band edges", "method": {"name": "r²SCAN with spin–orbit coupling", "program": "dft", "known_error": "In our tests on 11 semiconductors with no atom heavier than tellurium, r²SCAN's split-off energies were typically 5% under the measured ones (in Carrier and Wei, arXiv:cond-mat/0403409), while its gaps are usually too narrow, and its spin splittings have had only one test against measurement (Sakano et al., arXiv:1205.3005)."}, "notes": ["The bands, and so the gap, were made self-consistent with spin–orbit coupling, with no atom moved.", "The crystal has an inversion, which with time reversal keeps every level twofold, so no band's spins are split.", "The remaining notes are on the crystal's structure and ground state.", "The gap in r²SCAN is typically 20 to 30% too narrow, by our tests."], "values": {"r²SCAN_gap_without_the_coupling_eV": 4.41, "r²SCAN_gap_with_the_coupling_eV": 4.41, "valence_top_at": "Γ", "conduction_bottom_at": "Γ", "valence_spin_splitting_meV": 0, "valence_spin_splitting_coefficient_α_eV_Å": 0, "conduction_spin_splitting_meV": 0, "conduction_spin_splitting_coefficient_α_eV_Å": 0}, "structure": {"cell": {"a": 8.129, "b": 6.338, "c": 10.723}, "sites": [["Rb", "4c", 0.0137, 0.25, 0.2177], ["Rb", "4c", 0.1784, 0.25, 0.5709], ["As", "4c", 0.2387, 0.25, 0.9096], ["O", "4c", 0.3259, 0.25, 0.0497], ["O", "8d", 0.2404, 0.5287, 0.3292], ["F", "4c", 0.0215, 0.25, 0.9457]], "relaxed_in": "r²SCAN", "starting_structure": "a guess, made by putting other elements into another crystal's structure, and relaxing or resizing it with learned potentials"}, "ground_state": {"method": "r²SCAN", "program": "dft", "energy_above_hull_meV_per_atom": 0, "magnetic_order": "none"}, "notes_on_the_results": {"notes": ["Without the coupling, neither edge is a threefold level that lies clear of the other bands, so no split-off energy is given."]}, "run_times": {"this_property": ["r²SCAN+SOC single point with band energies (28 atoms, 24 k-points, with a search for the band edges over many further k-points): 29 s on 16 vCPUs (Intel Xeon)."]}}